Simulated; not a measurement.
{"formula": "TiRh", "space_group": "P4/mmm", "property": "relaxed structure and ground state", "method": {"name": "vdW-DF2", "program": "VASP 6.6.1", "in_general": "The crystal is relaxed with density functional theory in VASP, a plane-wave PAW code, using vdW-DF2, a nonlocal van der Waals functional, with spin. DFT starts from a learned potential's guess (PET-MAD or PET-OMat) where that lies near the starting structure, and from the starting structure too where the guess goes far. A few collinear magnetic orders are tried wherever a moment survives, and the relaxation keeps the starting symmetry unless such an order lowers it. All this is at 0 K, for perfectly ordered crystals, without zero-point energy, spin–orbit coupling or a Hubbard U. VASP gives the energies, forces and stresses, and our own optimiser moves the atoms and the cell, with the stress corrected for the finite cutoff."}, "values": {"volume_Å3_per_atom": 15.95, "density_g_per_cm3": 7.85, "formation_energy_eV_per_atom": -0.734, "band_gap_eV": 0.0, "magnetic_order": "none"}, "structure": {"cell": {"a": 3.031, "c": 3.471}, "sites": [["Ti", "1a", 0, 0, 0], ["Rh", "1d", 0.5, 0.5, 0.5]], "relaxed_in": "vdW-DF2", "starting_structure": "a calculated one from the Materials Project", "before_relaxation": {"space_group": "P4/mmm", "cell": {"a": 2.941, "c": 3.411}, "sites": [["Ti", "1a", 0, 0, 0], ["Rh", "1d", 0.5, 0.5, 0.5]]}}, "notes_on_the_results": {"notes": ["Relaxed TiRh: space group P4/mmm, 2 atoms in the primitive cell, 15.95 Å³ per atom, 7.85 g/cm³", "Neighbours: Ti has 8 Rh at 2.76 Å and 6 Ti (4 at 3.03 and 2 at 3.47 Å). Rh has 8 Ti at 2.76 Å and 4 Rh at 3.03 Å.", "Formation energy: −0.734 eV per atom, from hcp Ti (space group P6_3/mmc) and fcc Rh (space group Fm-3m).", "Magnetism: no moments. No lower state came from starting with parallel or opposed spins.", "Band gap (vdW-DF2): none, so it is a metal. The density of states at the Fermi level, averaged over about 0.1 eV, is 1.56 per eV per atom."]}, "run_times": {"this_calculation": ["VASP, vdW-DF2 single point, 8 runs (light settings): from 15 s (2 atoms, 150 k-points, spin-polarised) to 1.7 min (4 atoms, 600 k-points, spin-polarised) on 16 vCPUs, summing to 6.7 min.", "The learned potential PET-OMat, finite-difference Hessian to precondition DFT's relaxation, 2 runs (2 atoms): 9 to 11 s each on 4 vCPUs (AMD EPYC).", "VASP, vdW-DF2 relaxation, 2 runs (2 atoms): 50 s (1,400 k-points, 3 steps) and 1.9 min (3,240 k-points, 4 steps) on 16 vCPUs (AMD EPYC).", "VASP, vdW-DF2 single point with band energies (2 atoms, 1,296 k-points, bands at 307 k-points): 41 s on 16 vCPUs (AMD EPYC).", "Together these used 2.7 vCPU-hours."]}}